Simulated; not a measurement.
{"formula": "AlH3", "space_group": "R-3c", "property": "relaxed structure and formation energy", "method": {"name": "r²SCAN", "program": "dft", "known_error": "On compounds other than oxides and halides in our tests, it missed measured formation enthalpies by 0.06 eV per atom and volumes by 1.6% on average. Its competing phases and elements may have used any of our builds. Put on one zero, their energies agreed within 0.13 meV per atom in nine of ten, but about one magnetic run in fifty ended in another state."}, "notes": ["A learned potential took the relaxation's first steps, and DFT finished it. No distortion of lower symmetry was looked for, except any that an order of spins or orbitals brings, so the crystal may be unstable against one.", "The hull is built from a list of measured and predicted phases of these elements, in the same method. Most of those were relaxed by a learned potential and then loosely by DFT, which in a few left the potential's cell as it was.", "The formation energy leaves out zero-point energy, which matters with so much hydrogen.", "The formation energy is relative to fcc Al and H₂ molecules.", "The gap in r²SCAN is typically 20 to 30% too narrow, by our tests."], "structure": {"cell": {"a": 4.434, "c": 11.761}, "sites": [["Al", "6b", 0, 0, 0], ["H", "18e", 0.3728, 0, 0.25]], "relaxed_in": "r²SCAN", "before_relaxation": {"source": "a calculated one from the Materials Project", "space_group": "R-3c", "cell": {"a": 4.407, "c": 11.711}, "sites": [["Al", "6b", 0, 0, 0], ["H", "18e", 0.3674, 0, 0.25]]}}, "values": {"formation_energy_eV_per_atom": -0.068, "energy_above_hull_meV_per_atom": 0, "cohesive_energy_eV_per_atom": 2.72, "band_gap_eV": 3.01, "gap_is_direct": false, "least_direct_gap_eV": 3.12, "density_g_per_cm3": 1.49, "volume_Å3_per_atom": 8.34, "magnetic_order": "none", "dimensions_of_bonding": 3, "is_polar": false, "nearest_neighbours_Å": {"Al–H": 1.71}, "neighbours": {"Al": "6 H at 1.71 Å [AlH₆ octahedron]", "H": "2 Al at 1.71 Å (141° apart)"}, "shortest_distances_of_other_pairs_Å": {"Al–Al": 3.22}, "lowest_mixture_of_other_formulas": [{"formula": "H2", "share_of_atoms": 0.75}, {"formula": "Al", "share_of_atoms": 0.25}], "energy_above_that_mixture_meV_per_atom": -68}, "measured": ["The measured enthalpy of formation is −0.0295 eV per atom, by calorimetry, taken here to be of the form with space group R-3c (quoted by Graetz and Reilly, Journal of Alloys and Compounds, 2006).", "The measured optical gap is 3.72 eV, at an unstated temperature, by diffuse reflectance, on a powder, taken here to be of the form with space group R-3c (Li et al., Advanced Science, 2025).", "The measured bulk modulus is 45.3 GPa, at room temperature, by x-ray diffraction under pressure, on a powder (Ciezak-Jenkins, ARL-TR-5463, 2011).", "The measured heat capacity is 10.29 J/(K·mol of atoms), at 298.15 K, by low-temperature calorimetry (Gavrichev et al., Inorganic Materials, 2002).", "The measured standard entropy is 7.66 J/(K·mol of atoms), at 298.15 K, from the low-temperature heat capacity (Gavrichev et al., Inorganic Materials, 2002).", "A measured enthalpy of formation is usually for about 298 K, and from the elements in their standard states. It includes zero-point motion and the heat that the compound and its elements take up from 0 K, which a calculated formation energy leaves out.", "Measured: cohesive energy 2.67 eV per atom.", "Measured: density 1.477 g/cm³ (α).", "Measured: density 1.48 g/cm³.", "Measured: formation enthalpy -2.7 kcal/mol (298 K).", "Measured: formation enthalpy -11.4 kJ/mol.", "Measured: formation enthalpy -2.73 kcal/mol (hexagonal, 298.15 K, decomposition calorimetry).", "Measured: optical gap 3.72 eV (powder, UV-vis diffuse reflectance absorption edge).", "Measured on AlH3 (Pnnm): volume 9.52 Å³/atom (293 K, diffraction)."], "notes_on_the_results": {"notes": ["Through its 6 H, Al shares corners with 6 Al (Al–H–Al 141°).", "Another structure of this formula, one from the Materials Project in space group Cmcm, lies 4 meV per atom above the crystal, which counts as a tie, and its volume is about 17% larger.", "The relaxed crystal is itself among the listed phases, one from the Materials Project, and the Materials Project or the COD lists a sample in its space group.", "No moments survive from a start with parallel spins.", "The band gap is indirect, from a point near k = (0.04, 0.26, 0.79) to Γ. The least direct gap lies at Γ. Here k is in the reciprocal axes of the conventional cell."]}, "run_times": {"relaxation_and_ground_state": ["r²SCAN single point, 2 runs (8 atoms): 4 s (5×5×5 k-mesh, spin-polarised) and 5 s (9×9×9 k-mesh) on 4 vCPUs (AMD EPYC).", "r²SCAN relaxation (8 atoms, 5×5×5 k-mesh, 6 steps): 6 s on 4 vCPUs (AMD EPYC).", "r²SCAN single point with band energies, 3 runs (8 atoms, 5×5×5 k-mesh): from 4 s (bands at 14 k-points) to 5 s (bands at 15 k-points) on 4 vCPUs (AMD EPYC), summing to 14 s.", "Together these used 1.9 vCPU-minutes."]}}